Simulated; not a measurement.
{"formula": "Na2PtO2", "space_group": "Immm", "property": "infrared spectrum", "method": {"name": "r²SCAN, from the harmonic vibrations at Γ and the Born charges", "program": "dft", "known_error": "In our tests of r²SCAN on 200 measured infrared and Raman lines of 41 crystals, half of the frequencies were within 1.6% and nine in ten within 7%, soft ones worst, but no intensity was compared with a measurement."}, "notes": ["By symmetry, the optical modes are 2Ag + 2B2g + 2B3g, seen in Raman spectra alone; and 2B1u + 2B2u + 2B3u, seen in infrared spectra alone.", "Only a few kinds of bond are examined in naming a mode's motion, so it may also stretch others.", "The lines are at their harmonic, transverse frequencies. Stability away from Γ wasn't calculated. Intensities are areas, averaged over directions and for a mole of the formula as it's written. A relative one has the largest as 100, and is null where symmetry forbids the line. Brackets give the direction of the field that is absorbed. Only the main shares of the kinetic energy are given.", "The values leave out spin–orbit coupling.", "The remaining notes are on the crystal's structure and ground state.", "In our tests on compounds of Rh, Ir, Pd, Pt or Au with oxygen or a halogen, the gap in r²SCAN was typically 30 to 50% narrower than HSE06's, which may itself be too wide."], "values": {"infrared_active_lines": 6, "strongest_line_cm-1": 499, "its_intensity_km_per_mol": 1138, "total_intensity_km_per_mol": 1861, "highest_polar_longitudinal_frequency_cm-1": 643, "lines": [{"frequency_cm-1": 139, "symmetry": "B3u (∥ a)", "relative_intensity": 5, "raman_active": false, "kinetic_energy": "Na 83%, Pt 17%"}, {"frequency_cm-1": 153, "symmetry": "B2g", "relative_intensity": null, "raman_active": true, "kinetic_energy": "Na 100%"}, {"frequency_cm-1": 168, "symmetry": "B2u (∥ b)", "relative_intensity": 7, "raman_active": false, "kinetic_energy": "Na 61%, Pt 27%"}, {"frequency_cm-1": 186, "symmetry": "B3g", "relative_intensity": null, "raman_active": true, "kinetic_energy": "O 53%, Na 47%"}, {"frequency_cm-1": 188, "symmetry": "B1u (∥ c)", "relative_intensity": 12, "raman_active": false, "kinetic_energy": "Na 83%, Pt 16%"}, {"frequency_cm-1": 220, "symmetry": "Ag", "relative_intensity": null, "raman_active": true, "kinetic_energy": "Na 100%"}, {"frequency_cm-1": 353, "symmetry": "B3g", "relative_intensity": null, "raman_active": true, "kinetic_energy": "Na 53%, O 47%"}, {"frequency_cm-1": 392, "symmetry": "B2u (∥ b)", "relative_intensity": 7, "raman_active": false, "kinetic_energy": "O 76%, Na 22%"}, {"frequency_cm-1": 499, "symmetry": "B3u (∥ a)", "relative_intensity": 100, "raman_active": false, "kinetic_energy": "O 88%", "motion": "stretches Pt–O"}, {"frequency_cm-1": 508, "symmetry": "B1u (∥ c)", "relative_intensity": 34, "raman_active": false, "kinetic_energy": "O 87%", "motion": "stretches Pt–O"}, {"frequency_cm-1": 549, "symmetry": "B2g", "relative_intensity": null, "raman_active": true, "kinetic_energy": "O 100%", "motion": "stretches Pt–O"}, {"frequency_cm-1": 557, "symmetry": "Ag", "relative_intensity": null, "raman_active": true, "kinetic_energy": "O 100%", "motion": "stretches Pt–O"}]}, "structure": {"cell": {"a": 3.138, "b": 4.571, "c": 9.428}, "sites": [["Na", "4i", 0, 0, 0.3237], ["Pt", "2a", 0, 0, 0], ["O", "4j", 0.5, 0, 0.1401]], "relaxed_in": "r²SCAN", "starting_structure": "a measured one from the Crystallography Open Database"}, "ground_state": {"method": "r²SCAN", "program": "dft", "energy_above_hull_meV_per_atom": 0, "magnetic_order": "none"}, "notes_on_the_results": {"notes": ["The Born charges, as means over directions and each element's atoms, are 1.15 for Na, 1.10 for Pt and −1.70 for O. A line's dipole needn't follow from the mean Born charges, since their principal values run from −1.53 to 3.81 for Pt and from −2.91 to −0.42 for O."]}, "run_times": {"this_property": ["r²SCAN DFPT Γ-point phonons, permittivity and Born charges with their ground state (5 atoms, 192 k-points, further k-points of its own for the field's response): 39 s on 4 vCPUs (AMD EPYC)."]}}